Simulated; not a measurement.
{"formula": "Bi2Ge3Te6", "space_group": "R-3m", "property": "Bader charges", "method": {"name": "r²SCAN+rVV10, with Bader's analysis of the density", "program": "our DFT code", "known_error": "In our tests on over 100 crystals, our DFT code's and VASP's mean charges of an element differed by 0.01 e in the median, and by about 0.3 e at most, in perchlorates, where our DFT code's match a calculation with all the electrons."}, "notes": ["Sites are numbered by element in the order of the structure's list, and are given only where an element's atoms differ by 0.05 e or more.", "A Bader charge is not an oxidation state: in a salt it's usually smaller, and in an alloy it also counts how the atoms share the space.", "Our own script averages the atoms' charges, and gives any maximum of the density on a bond between two like atoms of a non-metal or metalloid to those atoms.", "The values leave out spin–orbit coupling.", "The remaining notes are on the crystal's structure and ground state.", "The ground state's two gaps alone don't show whether spin–orbit coupling has inverted the bands.", "Without spin–orbit coupling, the gap in r²SCAN+rVV10 of a compound of Pb, Bi or Po can be far wider than the real one, as it is in PbTe and Bi₂Te₃.", "With spin–orbit coupling a gap in r²SCAN+rVV10 is usually too narrow, unless the bands are inverted, so it needn't be nearer the real one than the gap without."], "structure": {"cell": {"a": 4.282, "c": 62.696}, "sites": [["Bi", "6c", 0, 0, 0.4475], ["Ge", "3a", 0, 0, 0], ["Ge", "6c", 0, 0, 0.2795], ["Te", "6c", 0, 0, 0.0803], ["Te", "6c", 0, 0, 0.191], ["Te", "6c", 0, 0, 0.3602]], "relaxed_in": "r²SCAN+rVV10", "starting_structure": "a guess, made by putting other elements into another crystal's structure, and relaxing or resizing it with learned potentials"}, "values": {"mean_charges_e": {"Bi": 0.74, "Ge": 0.45, "Te": -0.47}, "charges_of_unlike_sites_e": {"Te1": -0.55, "Te2": -0.42, "Te3": -0.44}, "mean_basin_volumes_Å3": {"Bi": 26.9, "Ge": 20.3, "Te": 36.2}}, "ground_state": {"method": "r²SCAN+rVV10", "program": "our DFT code", "energy_above_hull_meV_per_atom": 43, "magnetic_order": "none"}, "run_times": {"this_property": ["Our DFT code, r²SCAN+rVV10 single point with Bader charges (11 atoms, 169 k-points): 17 s on 4 vCPUs (AMD EPYC)."]}}